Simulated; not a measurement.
{"material": "amorphous SiO₂/largely crystalline HfO₂ with an oxide layer of 50% B and 50% Ca", "family": "dipole layers between amorphous silica and largely crystalline hafnia", "design": {"dopant": "Ca", "codopant": "B", "share": 50}, "added_cations_1e14_per_cm2": {"B": 3.63, "Ca": 3.63}, "method": "Learned potentials made this structure. NEP89 quenched the two films, and PET-MAD relaxed them, and then, with every mass set to 25 u, melted the middle of the stack at 5000 K, held it at 3200 K for 4.5 ps, cooled it to 1400 K in 9 ps and then to 100 K, and relaxed it. r²SCAN at 500 eV (PAW, Γ point, dipole correction) then relaxed it for up to 12 steps, towards 0.12 eV/Å. Atoms tagged 0 stayed where the potentials put them, and those tagged 2 moved as one body. The undoped stacks' and crystalline oxides' values were calculated beforehand in the DFT code, with the same PAW files. A threshold shift is the vacuum step of a blank, which is the same stack with a layer of HfO₂, less this stack's.", "check_against_measurements": "This method missed its check: for six elements, differences between mean shifts were 0.32 V off, where 0.25 was allowed and predicting no change gives 0.44. That supports a large change's direction, and not its size. The other quantities are unchecked. No measured shift was compared for B. No measured shift was compared for Ca.", "limits": "There is no silicon channel, gate metal or fixed charge, and the layer was put at the interface by hand. The potentials have no explicit long-range electrostatics. PET-MAD's energies favour large dipoles more than r²SCAN's do, so it probably exaggerates differences between layers. The slab's free faces can set its gap. The melt's height is fixed by an assumed volume for each oxide, which the added thickness mostly repeats.", "note": "This is one small glass. Its step scatters from glass to glass by 0.6 to 1.2 V, depending on the layer, so only the mean of many is a prediction. A state's shares are as the DFT code divides it among the atoms, and another division would give other shares.", "zero_of_the_shifts": "The blank only adds HfO₂ to HfO₂, which should shift nothing, yet its vacuum step lies 0.26 ± 0.05 V from that of the stack with no layer, for an unknown cause. So the zero of these shifts is unsure by about that much, and those from the blank were mostly more negative than the measured ones.", "threshold_shift_of_all_cells_V": {"mean": -0.657, "standard_error": 0.076, "cells": 128, "mean_from_the_stack_with_no_layer": -0.392}, "r2SCAN": {"vacuum_step_hafnia_less_silica_eV": -0.479, "slab_gap_eV": 4.391, "highest_filled_state_shares": {"Si": 0.0, "O": 0.95, "Hf": 0.05, "B": 0.0, "Ca": 0.0}, "lowest_empty_state_shares": {"Si": 0.0, "O": 0.41, "Hf": 0.59, "B": 0.0, "Ca": 0.0}, "threshold_shift_V": -0.893, "largest_force_left_eV_per_angstrom": 0.051, "dopants": {"B": {"effective_coordination_number": 2.73, "oxygen_bond_angstrom": 1.344, "share_of_its_oxygens_on_Si": 0.27, "share_of_its_oxygens_on_Hf": 0.55}, "Ca": {"effective_coordination_number": 5.68, "oxygen_bond_angstrom": 2.386, "share_of_its_oxygens_on_Si": 0.14, "share_of_its_oxygens_on_Hf": 0.86}}, "Si_O_Si_bridges": 45, "oxygens_on_one_Si": 6, "O_O_bonds": 0}, "structure_from_the_learned_potentials": {"cell_angstrom": [10.5, 10.5, 29.0], "elements": "Si Si Si O Si O Si O O O O Si Si Si Si O O Si O Si Si O O Si O Si O O Si O O Si O Si O Si Si O Si Si Si O O O O O O O O Si O O O O Si O O O O O O O O O O O O O O O O O O Hf Hf O O O O O O O O O Hf O O O O O O O O Hf O O O Hf O Hf O O Hf O Hf Hf Hf O O O Hf O O Hf Hf O O Hf O O Hf Hf O O O Hf Hf O O Hf Hf O Hf O O O O Hf Hf O O Hf O O O B Ca B O B Ca O O O O O Ca O Ca O B O", "tags": "101111000111011101011101101001101000010001110000010101001001000001010111211112112111222122212111221211221122222222112222112121111211212112121221111111111111111111", "positions_angstrom": [[3.022, 7.077, 11.401], [4.583, 10.281, 6.409], [5.74, 6.123, 11.424], [0.946, 0.19, 11.541], [7.788, 10.214, 13.462], [8.361, 3.878, 10.372], [7.96, 3.932, 8.795], [3.571, 0.845, 5.651], [2.392, 4.998, 7.913], [5.02, 2.168, 11.805], [6.035, 6.852, 9.997], [7.205, 7.175, 13.922], [2.43, 1.911, 6.168], [4.914, 1.053, 12.972], [4.579, 3.251, 10.701], [3.054, 0.593, 10.124], [4.439, 0.126, 8.012], [1.837, 4.395, 11.821], [9.932, 1.533, 7.667], [9.42, 4.796, 11.176], [9.893, 10.341, 11.131], [4.452, 6.859, 12.104], [4.771, 2.489, 9.19], [2.526, 10.274, 11.424], [5.476, 4.564, 11.005], [3.667, 1.329, 8.814], [3.223, 6.456, 9.922], [2.744, 3.464, 5.74], [8.448, 7.494, 6.966], [8.417, 6.569, 14.83], [2.561, 8.629, 11.365], [3.612, 7.319, 6.696], [1.961, 6.042, 12.15], [7.721, 10.218, 6.227], [0.664, 5.128, 6.047], [2.115, 6.365, 8.744], [6.062, 6.389, 8.434], [9.258, 4.774, 12.781], [2.249, 4.91, 6.288], [8.604, 1.15, 8.521], [9.87, 1.815, 6.064], [3.023, 3.728, 10.932], [9.918, 8.788, 10.628], [9.119, 6.319, 10.66], [9.361, 3.34, 5.726], [0.924, 1.578, 5.599], [7.606, 2.42, 8.336], [9.434, 7.773, 8.244], [8.337, 8.736, 5.925], [9.883, 7.432, 9.751], [4.711, 6.505, 7.574], [3.542, 0.185, 12.649], [7.852, 10.403, 7.84], [6.73, 4.963, 16.425], [9.651, 4.77, 6.47], [9.295, 4.494, 8.042], [0.774, 6.659, 9.535], [6.132, 10.405, 5.882], [3.072, 6.178, 5.64], [8.268, 0.302, 14.932], [4.128, 8.732, 6.11], [7.008, 7.414, 7.66], [8.808, 6.131, 6.135], [6.715, 4.896, 8.424], [2.352, 7.602, 7.706], [4.838, 1.728, 14.437], [8.712, 0.802, 5.484], [1.446, 0.302, 15.796], [2.51, 1.845, 7.795], [9.191, 0.764, 9.984], [6.881, 6.286, 12.563], [0.453, 4.259, 10.977], [8.6, 1.628, 23.443], [0.108, 6.846, 18.974], [8.686, 10.427, 19.337], [5.758, 2.324, 16.97], [9.876, 8.708, 19.785], [8.569, 3.378, 21.488], [0.884, 8.649, 14.61], [8.729, 6.758, 18.063], [0.915, 8.614, 23.516], [1.922, 5.501, 19.181], [1.898, 3.098, 15.612], [9.856, 5.153, 19.889], [4.724, 5.116, 21.972], [8.603, 8.62, 23.452], [8.567, 10.367, 21.496], [4.708, 5.183, 19.869], [5.844, 3.369, 21.676], [3.354, 1.62, 23.454], [8.572, 6.878, 21.487], [4.458, 1.82, 19.886], [0.599, 6.872, 21.687], [8.924, 3.343, 19.316], [4.646, 4.482, 15.02], [0.898, 3.335, 18.19], [3.355, 8.611, 23.443], [7.313, 6.869, 23.069], [7.17, 4.344, 19.278], [9.98, 5.124, 21.974], [0.33, 6.041, 17.033], [1.921, 8.158, 19.037], [7.308, 3.374, 23.069], [3.32, 6.849, 21.494], [5.112, 6.088, 16.096], [6.089, 3.211, 15.251], [9.98, 8.619, 21.985], [3.314, 10.373, 21.498], [3.315, 3.36, 21.489], [3.353, 5.107, 23.449], [9.98, 1.621, 21.981], [0.913, 1.622, 23.511], [0.91, 5.122, 23.506], [7.311, 10.371, 23.077], [3.578, 6.678, 19.186], [7.745, 8.611, 13.428], [0.592, 3.371, 21.69], [2.064, 10.367, 23.086], [6.164, 8.617, 23.5], [0.593, 10.369, 21.703], [2.452, 2.97, 19.491], [1.927, 4.754, 17.065], [6.159, 5.12, 23.498], [1.787, 3.627, 13.245], [8.6, 5.128, 23.439], [8.747, 5.412, 16.588], [2.838, 9.905, 19.42], [3.542, 3.454, 17.943], [5.531, 7.2, 17.88], [2.063, 6.863, 23.079], [5.708, 9.159, 18.035], [7.116, 9.21, 19.353], [4.723, 1.621, 21.978], [4.462, 8.579, 19.844], [6.161, 1.626, 23.502], [7.373, 1.712, 19.221], [9.781, 4.32, 14.994], [4.731, 8.615, 21.976], [5.797, 2.941, 18.879], [5.839, 10.37, 21.692], [1.952, 1.114, 19.124], [2.064, 3.367, 23.077], [5.845, 6.866, 21.678], [8.894, 3.551, 17.338], [8.938, 0.195, 17.235], [1.165, 9.72, 15.2], [0.261, 6.516, 14.199], [8.896, 4.128, 13.971], [9.842, 1.572, 19.889], [1.91, 4.006, 14.572], [3.483, 1.513, 16.436], [3.368, 6.222, 17.152], [6.327, 0.229, 12.957], [8.985, 0.11, 12.442], [5.838, 7.327, 14.777], [7.74, 3.432, 14.111], [10.395, 2.072, 16.447], [1.958, 5.303, 14.973], [7.128, 6.578, 19.618], [3.97, 10.156, 17.779], [8.005, 10.401, 16.262], [6.835, 9.774, 16.523]]}, "structure_after_r2SCAN": {"cell_angstrom": [10.5, 10.5, 29.0], "elements": "Si Si Si O Si O Si O O O O Si Si Si Si O O Si O Si Si O O Si O Si O O Si O O Si O Si O Si Si O Si Si Si O O O O O O O O Si O O O O Si O O O O O O O O O O O O O O O O O O Hf Hf O O O O O O O O O Hf O O O O O O O O Hf O O O Hf O Hf O O Hf O Hf Hf Hf O O O Hf O O Hf Hf O O Hf O O Hf Hf O O O Hf Hf O O Hf Hf O Hf O O O O Hf Hf O O Hf O O O B Ca B O B Ca O O O O O Ca O Ca O B O", "tags": "101111000111011101011101101001101000010001110000010101001001000001010111211112112111222122212111221211221122222222112222112121111211212112121221111111111111111111", "positions_angstrom": [[2.946, 7.051, 11.378], [4.583, 10.281, 6.409], [5.653, 6.121, 11.392], [0.873, 0.178, 11.517], [7.616, 10.16, 13.356], [8.296, 3.86, 10.37], [7.96, 3.932, 8.795], [3.571, 0.845, 5.651], [2.392, 4.998, 7.913], [4.884, 2.168, 11.785], [5.997, 6.862, 9.984], [7.02, 7.126, 13.885], [2.43, 1.911, 6.168], [4.808, 0.975, 12.866], [4.511, 3.258, 10.672], [2.997, 0.562, 10.077], [4.439, 0.126, 8.012], [1.762, 4.35, 11.707], [9.932, 1.533, 7.667], [9.361, 4.782, 11.148], [9.827, 10.315, 11.128], [4.38, 6.874, 12.082], [4.771, 2.489, 9.19], [2.437, 10.232, 11.358], [5.396, 4.568, 10.977], [3.667, 1.329, 8.814], [3.223, 6.448, 9.904], [2.744, 3.464, 5.74], [8.448, 7.494, 6.966], [8.192, 6.455, 14.783], [2.447, 8.59, 11.292], [3.612, 7.319, 6.696], [1.906, 5.976, 12.079], [7.721, 10.218, 6.227], [0.664, 5.128, 6.047], [2.115, 6.365, 8.744], [6.062, 6.389, 8.434], [9.179, 4.724, 12.741], [2.249, 4.91, 6.288], [8.604, 1.15, 8.521], [9.87, 1.815, 6.064], [2.946, 3.724, 10.794], [9.873, 8.771, 10.616], [9.081, 6.304, 10.626], [9.361, 3.34, 5.726], [0.924, 1.578, 5.599], [7.606, 2.42, 8.336], [9.434, 7.773, 8.244], [8.337, 8.736, 5.925], [9.87, 7.417, 9.748], [4.711, 6.505, 7.574], [3.443, 0.109, 12.582], [7.852, 10.403, 7.84], [6.386, 4.896, 16.252], [9.651, 4.77, 6.47], [9.295, 4.494, 8.042], [0.768, 6.659, 9.526], [6.132, 10.405, 5.882], [3.072, 6.178, 5.64], [7.942, 0.319, 14.829], [4.128, 8.732, 6.11], [7.008, 7.414, 7.66], [8.808, 6.131, 6.135], [6.715, 4.896, 8.424], [2.352, 7.602, 7.706], [4.744, 1.562, 14.355], [8.712, 0.802, 5.484], [1.126, 0.163, 15.66], [2.51, 1.845, 7.795], [9.156, 0.76, 9.987], [6.803, 6.254, 12.507], [0.372, 4.242, 10.875], [8.116, 1.383, 23.227], [-0.291, 6.62, 18.831], [8.251, 10.202, 19.158], [5.38, 2.289, 16.839], [9.437, 8.489, 19.59], [8.085, 3.133, 21.272], [0.696, 8.502, 14.452], [8.353, 6.562, 17.92], [0.431, 8.369, 23.3], [1.501, 5.288, 18.975], [1.63, 2.896, 15.404], [9.428, 4.887, 19.67], [4.24, 4.871, 21.757], [8.119, 8.375, 23.236], [8.083, 10.122, 21.28], [4.259, 4.927, 19.641], [5.36, 3.124, 21.46], [2.87, 1.375, 23.239], [8.088, 6.633, 21.271], [3.956, 1.561, 19.677], [0.115, 6.627, 21.471], [8.413, 3.098, 19.106], [4.429, 4.34, 14.731], [0.47, 3.112, 17.948], [2.871, 8.366, 23.227], [6.829, 6.624, 22.853], [6.721, 4.18, 19.068], [9.496, 4.879, 21.758], [-0.027, 5.877, 16.847], [1.509, 7.938, 18.82], [6.824, 3.128, 22.853], [2.836, 6.604, 21.279], [4.755, 5.948, 15.858], [5.888, 3.128, 15.14], [9.496, 8.374, 21.77], [2.83, 10.128, 21.282], [2.831, 3.115, 21.273], [2.869, 4.862, 23.233], [9.496, 1.376, 21.765], [0.429, 1.377, 23.295], [0.426, 4.877, 23.291], [6.827, 10.126, 22.861], [3.157, 6.463, 18.981], [7.602, 8.562, 13.434], [0.108, 3.126, 21.474], [1.58, 10.122, 22.87], [5.68, 8.372, 23.284], [0.109, 10.124, 21.487], [1.958, 2.698, 19.301], [1.55, 4.533, 16.891], [5.675, 4.875, 23.282], [1.686, 3.482, 13.064], [8.116, 4.883, 23.224], [8.416, 5.22, 16.472], [2.415, 9.696, 19.186], [3.095, 3.213, 17.788], [5.149, 7.042, 17.638], [1.579, 6.618, 22.864], [5.295, 8.988, 17.801], [6.675, 8.998, 19.132], [4.239, 1.376, 21.763], [4.033, 8.358, 19.616], [5.677, 1.381, 23.286], [6.882, 1.535, 19.066], [9.569, 4.145, 14.932], [4.247, 8.37, 21.76], [5.293, 2.811, 18.764], [5.355, 10.125, 21.476], [1.44, 0.853, 18.959], [1.58, 3.122, 22.862], [5.361, 6.621, 21.462], [8.419, 3.306, 17.116], [8.561, 0.051, 17.096], [0.908, 9.574, 15.061], [0.004, 6.386, 14.262], [8.716, 4.025, 13.874], [9.376, 1.35, 19.682], [1.706, 3.828, 14.398], [3.224, 1.364, 16.218], [3.034, 5.948, 16.976], [6.2, 0.137, 12.722], [8.891, 0.039, 12.425], [5.611, 7.256, 14.667], [7.528, 3.382, 13.947], [10.014, 1.89, 16.218], [1.717, 5.122, 14.82], [6.683, 6.411, 19.4], [3.549, 9.973, 17.552], [7.623, 10.33, 16.124], [6.437, 9.717, 16.331]]}, "run_times": ["melt and quench of 2 cells with the learned potential PET-MAD, 64 runs (162 atoms): 2,116 to 6,489 s each on 4 vCPUs (AMD EPYC, Intel Xeon).", "r²SCAN relaxation, 128 runs (162 atoms): 113 to 1,052 s each on 16 vCPUs (AMD EPYC, Intel Xeon).", "HSE06 single point, 4 runs (162 atoms): 430 to 796 s each on 16 vCPUs (AMD EPYC, Intel Xeon)."]}